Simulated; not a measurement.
{"formula": "CuGaS2", "space_group": "I-42d", "property": "the optical frequencies, with the atoms that move in each", "method": {"name": "lattice dynamics at Γ, starting from the crystal as relaxed in r²SCAN", "program": "our DFT code", "run_in": "r²SCAN", "as_run": ["Our DFT code calculated the vibrations at Γ by perturbation theory in r²SCAN, for the relaxed crystal."], "in_general": "The harmonic frequencies at the zone centre of the primitive cell are calculated in the ground state's own method and magnetic order, for a metal or an insulator. They leave out the longitudinal shift, anharmonicity and the rest of the zone, so they can't show that a crystal is stable. Against 15 or more crystals' measurements, r²SCAN's and HSE06's highest frequency was typically 2 or 3% off, more if soft. Our DFT code gives the force constants, or VASP the forces on displaced atoms, from which our own scripts take them. The scripts impose the crystal's symmetry and the acoustic sum rule, and find the modes."}, "notes": ["Our DFT code calculated the vibrations at Γ by perturbation theory in r²SCAN, for the relaxed crystal."], "structure": {"cell": {"a": 5.319, "c": 10.513}, "sites": [["Cu", "4a", 0, 0, 0], ["Ga", "4b", 0, 0, 0.5], ["S", "8d", 0.2501, 0.25, 0.125]], "relaxed_in": "r²SCAN", "starting_structure": "a measured one from the Crystallography Open Database"}, "values": {"lowest_optical_vibration_at_Γ_in_cm⁻¹": 84, "highest_vibration_at_Γ_without_the_longitudinal_shift_in_cm⁻¹": 361}, "notes_on_the_results": {"notes": ["Optical vibrations at Γ in cm⁻¹, each with the element that has the largest share of its kinetic energy: 84 (×2, 76% Cu), 101 (51% Cu), 107 (78% Cu), 121 (×2, 56% Ga), 168 (×2, 46% Cu), 198 (67% Ga), 254 (74% S), 267 (×2, 79% S), 297 (100% S), 310 (100% S), 327 (×2, 67% S), 350 (100% S), 353 (×2, 82% S), 355 (81% S), 361 (83% S). In a polar crystal these are the transverse frequencies.", "Each element's frequency in cm⁻¹, if one of its atoms moved in every primitive cell, all in step, with the other atoms held, as a root mean square over sites and directions: Cu 132, Ga 203 and S 295. The root mean square of all the frequencies at Γ, with the three acoustic ones as zero, is 241 cm⁻¹."]}, "run_times": {"this_calculation": ["Our DFT code, r²SCAN DFPT Γ-point phonons with their ground state (8 atoms, 147 k-points): 2.4 min on 16 vCPUs (Intel Xeon)."]}}